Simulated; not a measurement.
{"material": "GaN with Sr on 16.7% of the cation sites and Sn on 16.7% of the cation sites, stress-free", "wanted": "its permittivity, stiffness and piezoelectric constants", "series": ["GaN with 8 X on cation sites and 8 Sn on cation sites, in a cell of 48 formula units, stress-free: the element X changes", "GaN with 8 Sr on cation sites and 8 X on cation sites, in a cell of 48 formula units, stress-free: the element X changes", "GaN with n Sr on cation sites and n Sn on cation sites, in a cell of 48 formula units, stress-free: the number n changes"], "method": "Plane-wave PAW DFT in our DFT code, at 0 K, in a neutral periodic cell of 48 formula units, Ga32Sr8Sn8N48, with a smooth cutoff centred at 570 eV (510 in HSE06). Structures were searched with the learned potential PET-MAD, and relaxed on the forces of r²SCAN+rVV10. The cations are in one fixed quasi-random arrangement. The cell's a and c are relaxed, and it keeps its hexagonal shape. Values in r²SCAN, PBEsol, LDA and HSE06 are each relaxed again in that functional, on its own lattice. Gaps are between the last filled and the first empty level on four k-points that include Γ, after a search for lower electronic states. Optical permittivities and Born charges are by perturbation theory, on k-points that our DFT code refines. The ions' harmonic response, the stiffness and the Berry phases are by finite differences on a shifted 2×2×2 k-mesh, and in HSE06 on those four points.", "definitions": "Permittivities are relative and at fixed strain, stiffnesses are at fixed field, and piezoelectric constants are the proper ones. All are those of one domain, with no part from moving walls, hopping defects or a change of phase. Axis 3 is c, from a cation to the anion that it bonds along c, and the tensors are averaged about it. d33f = e33/C33 and e31f = e31 − e33·C13/C33 are a clamped film's, kt² = e33²/(e33² + ε₀·ε33·C33), and the sound speed is the longitudinal one at open circuit. The effective polar frequency is that at which one vibration with all the Born charges' strength would give the ions' part of the permittivity. The shifts are means along axis 3, for a field or a strain along it, and linearity is tested only there. Coordinations are Hoppe's effective ones.", "known_errors": ["Mean errors of r²SCAN+rVV10 against measurements at room temperature, with marks that were set beforehand: undoped wurtzites' stiffness, 5% on 15 values (mark 10%); undoped wurtzites' piezoelectric constants, 17% on 6 values (mark 20%); undoped wurtzites' static permittivity, 8% on 5 values (mark 15%); d33 in wurtzite alloys other than AlScN, 57% on 4 values (mark 30%), which misses; their gain in d33, 37% on 6 changes with doping (mark 50%); wurtzites' optical permittivity, 12% on 11 values (mark 10%) and 37% on 5 changes with doping (mark 50%), which misses.", "For GaN alone, the sizes were off by these amounts: static permittivity +0 to +1% (2 values); stiffness −2 to +5% (5 values); optical permittivity +1% (1 value).", "Most alloys' measured values are films' or resonators', and laboratories differ by up to about half, so that error may not all be the method's. Strained films, GaN's piezoelectric constants and hosts other than AlN, GaN and ZnO weren't checked against measurements.", "Against denser k-meshes, in three alloys, the semilocal permittivities, stiffnesses and e33 moved by 0.2% at most, and the shears' e by under 2%.", "In 8 polar cells VASP, along our DFT code's patterns of shifts, differed on average by 12.6% in the ions' part of ε33, 1.2% in e33 and 0.3% in C33.", "In 12 nitride alloys, the standard deviation between two or three quasi-random arrangements was 0 to 8% in e33, 1 to 12% in d33f and 0 to 5% in ε33."], "doubts": ["Some of these results are doubtful; see the notes after them."], "phases": {"wurtzite": {"static_permittivity_33": {"r²SCAN+rVV10": 15.11, "LDA": 14.58}, "static_permittivity_11": {"r²SCAN+rVV10": 11.94, "LDA": 12.53}, "optical_permittivity_33": {"r²SCAN+rVV10": 6.53, "LDA": 7.24}, "optical_permittivity_11": {"r²SCAN+rVV10": 6.39, "LDA": 7.02}, "e33_C_per_m2": {"r²SCAN+rVV10": 0.32, "LDA": 0.67}, "e31_C_per_m2": {"r²SCAN+rVV10": -0.63, "LDA": -0.59}, "e15_C_per_m2": {"r²SCAN+rVV10": -0.34, "LDA": -0.35}, "d33_pm_per_V": {"r²SCAN+rVV10": 3.4, "LDA": 5.1}, "d31_pm_per_V": {"r²SCAN+rVV10": -2.7, "LDA": -3.0}, "d15_pm_per_V": {"r²SCAN+rVV10": -5.8, "LDA": -5.9}, "d33f_pm_per_V": {"r²SCAN+rVV10": 1.35, "LDA": 2.73}, "e31f_C_per_m2": {"r²SCAN+rVV10": -0.75, "LDA": -0.85}, "thickness_coupling_kt2_percent": {"r²SCAN+rVV10": 0.3, "LDA": 1.4}, "C33_GPa": {"r²SCAN+rVV10": 234, "LDA": 245}, "C11_GPa": {"r²SCAN+rVV10": 237, "LDA": 239}, "C12_GPa": {"r²SCAN+rVV10": 110, "LDA": 112}, "C13_GPa": {"r²SCAN+rVV10": 88, "LDA": 95}, "C44_GPa": {"r²SCAN+rVV10": 59, "LDA": 59}, "sound_speed_along_c_km_per_s": {"r²SCAN+rVV10": 6.28, "LDA": 6.39}, "gap_eV": {"r²SCAN+rVV10": 0.51, "PBEsol": 0.21, "LDA": 0.31}, "lattice_constants_A": {"r²SCAN+rVV10": [3.36, 5.42], "PBEsol": [3.364, 5.425], "LDA": [3.332, 5.374]}, "no_value": {"r²SCAN": "It had 1 of its 24 columns turn over. It ended with a mean buckling of 0.64 Å, 0 columns flat, and its atoms 0.22 Å rms sideways from their sites.", "PBEsol": "Its gap is under 0.3 eV, so no response was calculated.", "HSE06": "It had 1 of its 24 columns turn over. It ended with a mean buckling of 0.63 Å, 0 columns flat, and its atoms 0.21 Å rms sideways from their sites."}, "what_explains_them_in_r²SCAN+rVV10": {"c_over_a": 1.613, "mean_u": 0.3804, "least_and_most_buckling_of_a_column_A": [0.26, 0.84], "volume_per_cation_site_A3": 26.5, "density_g_per_cm3": 5.945, "by_element": {"Ga": {"coordination": 3.8, "bond_A": 1.963, "bader_charge_e": 1.63, "born_charge_11_33_e": [2.73, 2.8], "shift_against_N_pm_per_MV_per_cm": 0.41, "shift_against_N_pm_per_percent_of_strain": -2.08}, "Sr": {"coordination": 4.1, "bond_A": 2.416, "bader_charge_e": 1.45, "born_charge_11_33_e": [2.28, 2.32], "shift_against_N_pm_per_MV_per_cm": 0.43, "shift_against_N_pm_per_percent_of_strain": 2.56}, "Sn": {"coordination": 4.0, "bond_A": 2.073, "bader_charge_e": 1.98, "born_charge_11_33_e": [3.27, 3.43], "shift_against_N_pm_per_MV_per_cm": 0.53, "shift_against_N_pm_per_percent_of_strain": -1.52}, "N": {"coordination": 3.4, "bond_A": 1.992, "bader_charge_e": -1.66, "born_charge_11_33_e": [-2.74, -2.82]}}, "largest_shear_stress_that_the_held_shape_leaves_GPa": 0.6, "effective_polar_frequency_11_33_per_cm": [463, 384], "ions'_part_of_the_permittivity_33": {"linear": 8.57, "between fields of ±1 MV/cm": 8.83}, "with_the_ions_clamped": {"e33_C_per_m2": -0.75, "C33_GPa": 348}, "ions'_part_of_e33_C_per_m2": {"linear": 1.07, "between strains of ±0.5%": -2.82}}}}, "changes": {"from": "GaN, stress-free", "the wurtzite phase's static permittivity along c": {"r²SCAN+rVV10": 4.57, "LDA": 3.88, "methods_agree_on_the_sign": "yes"}, "the wurtzite phase's e33, in C/m²": {"r²SCAN+rVV10": -0.47, "LDA": -0.14, "methods_agree_on_the_sign": "yes"}, "the wurtzite phase's d33 with its plane clamped, in pm/V": {"r²SCAN+rVV10": -0.61, "LDA": 0.75, "methods_agree_on_the_sign": "no"}, "the wurtzite phase's thickness coupling kt², in %": {"r²SCAN+rVV10": -1.3, "LDA": -0.3, "methods_agree_on_the_sign": "yes"}, "the wurtzite phase's C33, in GPa": {"r²SCAN+rVV10": -170, "LDA": -164, "methods_agree_on_the_sign": "yes"}}, "r²SCAN+rVV10_structure_of_the_wurtzite_phase": {"cell_A": [[10.081, 0.0, 0.0], [0.0, 11.64, 0.0], [0.0, 0.0, 10.84]], "fractional_positions": {"Ga": "0.9943 0.0102 0.9941; 0.1688 0.2415 0.9999; 0.0019 0.1533 0.2455; 0.9963 0.0063 0.5016; 0.1534 0.2605 0.5009; 0.9923 0.1718 0.7457; 0.1567 0.4177 0.7357; 0.9875 0.6729 0.2628; 0.1587 0.9264 0.2566; 0.9918 0.5008 0.5128; 0.9893 0.6659 0.7407; 0.1532 0.9123 0.7482; 0.3297 0.1619 0.2574; 0.5071 0.4132 0.2582; 0.5070 0.2523 0.4912; 0.3333 0.4960 0.0218; 0.5070 0.7330 0.9978; 0.5166 0.9211 0.2646; 0.5209 0.7512 0.5017; 0.5151 0.8981 0.7436; 0.8364 0.2511 0.9862; 0.6736 0.1599 0.2599; 0.6767 0.9982 0.5033; 0.8351 0.2448 0.5015; 0.6692 0.1675 0.7319; 0.8357 0.4135 0.7418; 0.6625 0.4955 0.9999; 0.8352 0.9223 0.2656; 0.6785 0.5001 0.5045; 0.8319 0.7568 0.5119; 0.6748 0.6619 0.7409; 0.8417 0.9293 0.7421", "Sr": "0.1617 0.3971 0.2441; 0.3389 0.9863 0.0024; 0.3452 0.0054 0.4916; 0.3197 0.1527 0.7340; 0.5112 0.4108 0.7562; 0.3366 0.6915 0.7719; 0.6576 0.0155 0.9912; 0.8151 0.7641 0.9813", "Sn": "0.9982 0.4963 0.9913; 0.1493 0.7526 0.0101; 0.1553 0.7542 0.4991; 0.5011 0.2572 0.0123; 0.3388 0.6724 0.2343; 0.3301 0.4968 0.5017; 0.8329 0.4101 0.2512; 0.6758 0.6696 0.2575", "N": "0.9938 0.9948 0.1853; 0.1660 0.2033 0.1733; 0.9973 0.1683 0.4310; 0.1481 0.4255 0.4584; 0.0063 0.0118 0.6814; 0.1288 0.2658 0.6772; 0.0030 0.1750 0.9323; 0.1743 0.4118 0.9541; 0.9745 0.5222 0.1817; 0.1511 0.7556 0.2053; 0.9860 0.6600 0.4440; 0.1361 0.9147 0.4301; 0.9931 0.5026 0.6957; 0.1293 0.7582 0.6823; 0.0139 0.6552 0.9202; 0.1345 0.9086 0.9315; 0.3412 0.9928 0.2359; 0.5090 0.2464 0.2072; 0.3256 0.2139 0.4281; 0.5156 0.4229 0.4408; 0.3333 0.9443 0.7101; 0.5179 0.2284 0.6587; 0.3363 0.1859 0.9474; 0.4943 0.4259 0.9794; 0.3577 0.5004 0.2048; 0.5146 0.7596 0.1868; 0.3394 0.6752 0.4367; 0.5410 0.8992 0.4357; 0.3098 0.4989 0.6867; 0.5357 0.7467 0.6705; 0.3269 0.6634 0.0110; 0.5168 0.8702 0.9173; 0.6754 0.0016 0.2139; 0.8372 0.2426 0.1792; 0.6749 0.1663 0.4374; 0.8366 0.4115 0.4431; 0.6726 0.0004 0.6863; 0.8326 0.2509 0.6833; 0.6683 0.2105 0.9128; 0.8273 0.4149 0.9340; 0.6660 0.4975 0.1900; 0.8391 0.7619 0.2104; 0.6783 0.6605 0.4457; 0.8397 0.9185 0.4498; 0.7022 0.5105 0.6752; 0.8338 0.7566 0.6958; 0.6357 0.6357 0.9195; 0.8503 0.9508 0.9120"}}, "notes_on_the_results": {"doubts": ["In r²SCAN+rVV10 and LDA the wurtzite phase's gap is under 0.6 eV, where a functional's error in the gap can weigh heavily on the responses.", "The wurtzite phase's ions don't respond linearly to strains of ±0.5% in r²SCAN+rVV10, so its linear values may hold only for much smaller ones.", "The methods disagree widely on the wurtzite phase's d33 with its plane clamped, in pm/V: from 1.35 to 2.73."]}, "run_times": ["one phase's search with PET-MAD, and its r²SCAN+rVV10 relaxations in our DFT code, 2 runs (96 atoms): 355 to 439 s each on 8 vCPUs (Intel Xeon).", "r²SCAN+rVV10 relaxations and responses to fields and strains, for 1 phase, in our DFT code (96 atoms): 7,875 s on 16 vCPUs (Intel Xeon).", "the phases relaxed again in r²SCAN, in our DFT code, with steps from PET-MAD (96 atoms): 158 s on 8 vCPUs (Intel Xeon).", "the phases relaxed again in PBEsol, in our DFT code, with steps from PET-MAD (96 atoms): 58 s on 8 vCPUs (Intel Xeon).", "PBEsol relaxations and responses to fields and strains, for 1 phase, in our DFT code (96 atoms): 259 s on 16 vCPUs (Intel Xeon).", "the phases relaxed again in LDA, in our DFT code, with steps from PET-MAD (96 atoms): 46 s on 8 vCPUs (AMD EPYC).", "LDA relaxations and responses to fields and strains, for 1 phase, in our DFT code (96 atoms): 2,087 s on 16 vCPUs (AMD EPYC).", "HSE06 relaxations and responses to fields and strains, for 1 phase, in our DFT code (96 atoms): 282 s on one H100."]}